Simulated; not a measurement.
{"formula": "CaNiRhP2", "space_group": "I-4m2", "property": "electric field gradients and quadrupole couplings", "method": {"name": "r²SCAN", "program": "our DFT code", "known_error": "In our tests on 74 crystals, none a known magnet or with a U, 83 quadrupole couplings lay typically 10% from the measured ones, but small ones can be far off, and in four salts with nearly degenerate d orbitals Fe's Mössbauer splittings were mostly 1.6 to 3 times too large."}, "notes": ["The gradients are for atoms at rest. Vzz is the tensor's principal value of largest size. A coupling is the size of eQVzz/h, for the isotope's tabulated quadrupole moment Q (Stone, IAEA, INDC(NDS)-0833, 2021).", "The gradient at Ni is less sure than the known error says. In our repeats of gradients over 0.3 × 10²¹ V/m² that passed our other checks, our DFT code's and VASP's sizes differed by over a quarter at 17 of 48 sites of Ni and 12 of 44 of Ir, against 4% of all others.", "The gradients are those of the magnetic state, whose order, uneven filling of the orbitals or slight distortion can give a site a gradient or an asymmetry that the structure's symmetry forbids. Where it makes a site's atoms differ, the largest is given. An NQR line leaves out the hyperfine field of that order, which would split it."], "caution": "Some of these results are doubtful; see the notes after them.", "values": {"sites": {"Ca": {"Vzz_1e21_V_per_m2": -0.63, "asymmetry": 0.0, "Vzz_axis": "along c", "isotope": "43Ca", "quadrupole_coupling_size_MHz": 0.618, "highest_NQR_line_MHz": 0.132}, "Ni": {"Vzz_1e21_V_per_m2": -1.06, "asymmetry": 0.0, "isotope": "61Ni", "quadrupole_coupling_size_MHz": 4.16, "highest_NQR_line_MHz": 2.08}, "Rh": {"Vzz_1e21_V_per_m2": -0.85, "asymmetry": 0.0}, "P": {"Vzz_1e21_V_per_m2": 4.83, "asymmetry": 0.06}}}, "structure": {"cell": {"a": 3.942, "c": 9.593}, "sites": [["Ca", "2a", 0, 0, 0], ["Ni", "2c", 0, 0.5, 0.25], ["Rh", "2d", 0, 0.5, 0.75], ["P", "4e", 0, 0, 0.3827]], "relaxed_in": "r²SCAN", "starting_structure": "a calculated one from the Open Quantum Materials Database"}, "ground_state": {"method": "r²SCAN", "program": "our DFT code", "energy_above_hull_meV_per_atom": 58, "magnetic_order": "antiferromagnetic", "kind_of_order_is_decided_in_this_method": false}, "notes_on_the_results": {"notes": ["At Ni, Rh and P, a coarser mesh of k-points may change the gradient by up to a quarter, or by 0.04 × 10²¹ V/m² where it is small.", "The remaining notes are on the crystal's structure and ground state.", "The magnetic order is undecided, since the lowest states are too close to rank with confidence. DFT often gives a metal weak moments that the real one lacks, so this one's may not be real."]}, "run_times": {"this_property": ["Our DFT code, r²SCAN single point with electric field gradients, 2 runs (10 atoms, spin-polarised): 32 s (1,280 k-points) and 67 s (2,700 k-points) on 16 vCPUs (AMD EPYC)."]}}